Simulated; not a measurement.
{"formula": "Ba2Mg2CuP3", "space_group": "P6_3/mmc", "property": "spin–orbit splittings at the band edges", "method": {"name": "r²SCAN with spin–orbit coupling", "program": "dft", "known_error": "In our tests on 11 semiconductors with no atom heavier than tellurium, r²SCAN's split-off energies were typically 5% under the measured ones (in Carrier and Wei, arXiv:cond-mat/0403409), while its gaps are usually too narrow, and its spin splittings have had only one test against measurement (Sakano et al., arXiv:1205.3005)."}, "notes": ["The bands, and so the gap, were made self-consistent with spin–orbit coupling, with no atom moved.", "The crystal has an inversion, which with time reversal keeps every level twofold, so no band's spins are split."], "structure": {"cell": {"a": 4.305, "c": 24.349}, "sites": [["Ba", "4e", 0, 0, 0.1573], ["Mg", "4f", "1/3", "2/3", 0.5384], ["Cu", "2c", "1/3", "2/3", 0.25], ["P", "2d", "1/3", "2/3", 0.75], ["P", "4f", "1/3", "2/3", 0.0699]], "relaxed_in": "r²SCAN", "starting_structure": "a calculated one, made by putting other elements into a structure from the Materials Project or the Crystallography Open Database and relaxing it with the learned potential PET-OMat"}, "values": {"r²SCAN_gap_without_the_coupling_eV": 0.62, "r²SCAN_gap_with_the_coupling_eV": 0.6, "valence_top_at": "Γ", "conduction_bottom_at": "L", "valence_spin_splitting_meV": 0, "valence_spin_splitting_coefficient_α_eV_Å": 0, "conduction_spin_splitting_meV": 0, "conduction_spin_splitting_coefficient_α_eV_Å": 0}, "ground_state": {"method": "r²SCAN", "program": "dft", "energy_above_hull_meV_per_atom": 7, "magnetic_order": "none"}, "notes_on_the_results": {"notes": ["Without the coupling, neither edge is a threefold level that lies clear of the other bands, so no split-off energy is given.", "The remaining notes are on the crystal's structure and ground state.", "At its size, the gap in r²SCAN is typically 20 to 40% too narrow, by our tests, and can be under half the real one."]}, "run_times": {"this_property": ["r²SCAN+SOC single point with band energies (16 atoms, 98 k-points, with a search for the band edges over many further k-points): 16 s on 16 vCPUs (AMD EPYC)."]}}